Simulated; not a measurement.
{"formula": "Pd12AuSn3", "space_group": "P4/mmm", "property": "optical response and colour of a metal", "method": {"name": "r²SCAN", "program": "dft", "known_error": "In our tests on 21 metals, its reflectance near 633 nm missed the measured one by 4 percentage points in the median, but by 19 to 28 in copper, TiN and AuAl₂, and in an earlier test by 38 in VN."}, "notes": ["The spectrum is that of independent particles, without local fields or spin–orbit coupling. The free electrons' damping isn't calculated, but taken as 0.1 eV. The transitions between bands are smeared by 0.1 eV, and their lifetimes, which would smooth peaks and dips, are left out.", "A reflectance is a flat surface's at normal incidence, and the colour is that of its mirror reflection in daylight. They and ε are means over polarisations. The film is free-standing and has that mean ε, and the sunlight is AM1.5G. The sphere is far smaller than the wavelength, and a value for a range is a mean over photon energy.", "The lowest plasmon is taken as the first energy at which ε₁ rises through zero with an ε₂ under 2, or under 5 if that zero is sharp."], "values": {"unscreened_plasma_energy_of_free_electrons_eV": 3.07, "least_unscreened_plasma_energy_over_polarisations_eV": 2.75, "polarisation_of_plasmon_and_onset": "across c", "lowest_plasmon_eV": null, "interband_onset_eV": null, "reflectance_percent": {"450 nm": 60, "550 nm": 61, "633 nm": 63, "650 nm": 64}, "permittivity_at_633_nm": {"ε1": -7.7, "ε2": 23}, "interband_ε2": {"0.5 eV": 97, "0.75 eV": 65, "1 eV": 41, "1.25 eV": 45, "1.5 eV": 37, "2 eV": 23, "3 eV": 11, "5 eV": 5.6}, "plasmonic_quality_−ε1/ε2_at_633_nm": 0.33, "colour_CIELAB": {"L*": 83, "a*": -1, "b*": 2, "C*": 2}, "sunlight_absorbed_by_an_opaque_piece_percent": 35, "daylight_through_a_10_nm_film_percent": 20, "width_of_hyperbolic_range_eV": 0.0, "absorption_of_a_small_sphere_in_water_um2_per_um3": {"400 to 700 nm": 16, "700 to 1350 nm": 3.8}, "mean_interband_ε2_from_800_to_2500_nm": 53}, "structure": {"cell": {"a": 4.004, "c": 15.874}, "sites": [["Pd", "1a", 0, 0, 0], ["Pd", "1b", 0, 0, 0.5], ["Pd", "2g", 0, 0, 0.2503], ["Pd", "4i", 0, 0.5, 0.1254], ["Pd", "4i", 0, 0.5, 0.3741], ["Au", "1c", 0.5, 0.5, 0], ["Sn", "1d", 0.5, 0.5, 0.5], ["Sn", "2h", 0.5, 0.5, 0.2461]], "relaxed_in": "r²SCAN", "starting_structure": "a calculated one from the Alexandria database"}, "ground_state": {"method": "r²SCAN", "program": "dft", "energy_above_hull_meV_per_atom": 21, "magnetic_order": "none"}, "notes_on_the_results": {"notes": ["The free electrons' plasma energy is 3.07 eV (3.2 across c and 2.8 along c). The plasmon is given for light polarised across c, where the crystal conducts best. That polarisation's ε₁ first rises through zero at 0.42 eV, but with an ε₂ of 100 that is too damped to count as a plasmon. That polarisation has no plasmon up to 24 eV.", "For light polarised across c, the ε₂ of the transitions between bands is already over 1 at 0.3 eV, the lowest energy that is looked at, so no onset is given.", "The absorption of a small sphere of it in water has no strong, clear peak between 0.5 and 5 eV, but rises to 81 μm² per μm³ by 5 eV. The sphere's plasmon needs ε₁ near −3.5 and a small ε₂.", "From 0.42 eV to 0.55 eV, ε₁ is negative for one polarisation and positive for another, and that is the widest of several such stretches. But to count as hyperbolic it has to be larger in size than ε₂ in both, and no such range is 0.05 eV wide. Within that stretch it comes nearest at 0.48 eV, where ε is 6.4 + 102i across c and −14 + 114i along c."]}, "run_times": {"this_property": ["r²SCAN single point with independent-particle optics (16 atoms, 256 k-points, 128-point k-mesh for the optics, 277 bands, k·p interpolation between the k-points): 7.0 min on 4 vCPUs (Intel Xeon)."]}}